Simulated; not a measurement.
{"formula": "K2Co(SeO4)2·2H2O", "space_group": "P-1", "property": "lattice thermal conductivity", "of": {"temperature_K": 600}, "method": {"name": "the phonons' Boltzmann equation with three-phonon, four-phonon and isotope scattering but none by spins, and wave-like tunnelling between branches, on forces from r²SCAN+U", "program": "The DFT code, phono3py 4.13 and FourPhonon 1.3, with our own scripts for the force constants", "known_error": "In our tests near 300 K, some in PBEsol, crystals that were too anharmonic for this method or had imaginary modes came out at 0.3 to 4 times the measured value."}, "notes": ["The forces are those of the antiferromagnetic state that was calculated, at 0 K. Heat that the spins carry is left out, and so is their scattering of phonons. That scattering would lower the lattice's part, above all where the spins are disordered. In our test at 300 K, MnF₂, MnO and MnTe, and NiO and Fe₂O₃ with a U, came out at 0.7 to 1.4 times their measured conductivities, but Cr₂O₃ at 3.4 times.", "An element's sites are numbered in the order in which the structure lists them.", "Wavevectors q are in the reciprocal axes of the conventional cell.", "The remaining notes are on the crystal's structure and ground state.", "In our tests on oxides, the gap in r²SCAN with a U missed measured ones by 0.5 eV on average, and was about as often too wide as too narrow.", "r²SCAN+U can choose the wrong magnetic order, or give one to a crystal that really has none."], "caution": "Some of these results are doubtful; see the notes after them.", "values": {"conductivity_W_per_m_K": null}, "structure": {"cell": {"a": 5.56, "b": 6.56, "c": 7.462, "alpha": 111.35, "beta": 96.77, "gamma": 105.18}, "sites": [["K", "2i", 0.2732, 0.6796, 0.2637], ["Co", "1a", 0, 0, 0], ["H", "2i", 0.1388, 0.9853, 0.6896], ["H", "2i", 0.1484, 0.1508, 0.3884], ["Se", "2i", 0.3673, 0.6957, 0.7748], ["O", "2i", 0.0288, 0.0047, 0.2871], ["O", "2i", 0.1547, 0.7291, 0.9136], ["O", "2i", 0.2661, 0.4263, 0.6128], ["O", "2i", 0.3574, 0.2574, 0.0784], ["O", "2i", 0.4013, 0.8781, 0.6683]], "relaxed_in": "r²SCAN+U (U = 2.3 eV on Co)", "starting_structure": "a measured one from the Crystallography Open Database"}, "ground_state": {"method": "r²SCAN+U", "program": "dft", "energy_above_hull_meV_per_atom": 0, "magnetic_order": "antiferromagnetic"}, "notes_on_the_results": {"notes": ["The conductivity isn't settled, since at 600 K the calculated widths of its phonons are on average 34.1% of their frequencies, counting none as over 100%, and we trust this perturbation theory only up to 8%. Without four-phonon scattering, whose calculated rates are unsure once they are so high, the mean width would be 8.2%. The fitted force constants give no imaginary phonon.", "The solution itself came to 1.34 W/(m K), as a mean over directions. That and the figures below may be far off, and count as no values. In our tests, crystals that were too anharmonic mostly came out at 0.4 to 0.9 times their measured conductivities, but CuI at 4 times. The force constants were fitted to the forces in 70 randomly displaced supercells, with Born charges found by perturbation theory with PBEsol+U, on the crystal as relaxed in that, with a U of 3.32 eV on Co.", "By direction, the solution came to 1.79 W/(m K) along a, 1.08 along b and 0.84 along c, and its principal values are 0.73, 1.41 and 1.87. The lowest lies 23° from c.", "The heat capacity is 2.73 MJ/(m³ K). In displacements as large as classical thermal motion's, the cubic forces are 27% of the harmonic ones. The strongest bonds set that figure, which says little of a loosely held atom. Over all the modes, most of which carry little heat, the phonons' widths are on average 34.1% of their frequencies, and would be 8.2% without four-phonon scattering. Four-phonon collisions make 51% of the scattering of those that carry the heat.", "Half of the heat is carried by phonons below 41 cm⁻¹, and nine tenths below 161, in a spectrum that reaches 3585 and whose widest gap runs from 1654 to 3400. Half is carried by free paths of over 2.8 nm, in modes that hold 0.38% of the heat capacity. Half is carried by phonons that are faster than 2.3 km/s, and half by those that live longer than 1.1 ps. These medians follow whichever modes still carry the heat, so more scattering can raise them. Those figures are of the mean over directions. In the worst one, half of the heat is carried by modes that hold 0.30% of the heat capacity, and the carriers' velocities have a median component that way of 1.3 km/s, and their lifetimes a median of 1.1 ps. In the best, those are 0.29%, 1.9 km/s and 1.0 ps.", "By frequency, in steps of 50 cm⁻¹ from zero, the shares of the heat are 64, 17, 8, 4, 2, 0 and 1%, with 4% above 350. By branch, counted from the lowest at each wavevector, the first 6 carry 19, 27, 25, 3, 4 and 1%, and the other 51 together 20%.", "These are the 8 modes with the largest shares of the heat on this mesh of 441 wavevectors, each with its number of equivalent wavevectors, its frequency, speed and lifetime, and their joint share: branch 3 at q = (1/9, 0, 0), ×2, 37 cm⁻¹, 5.1 km/s, 3.3 ps, 5.4%; branch 2 at q = (0, 0, 1/7), ×2, 15 cm⁻¹, 2.3 km/s, 12 ps, 4.0%; branch 3 at q = (1/9, −1/7, 0), ×2, 47 cm⁻¹, 5.1 km/s, 1.9 ps, 3.5%; branch 3 at q = (1/9, 0, −1/7), ×2, 40 cm⁻¹, 5.1 km/s, 2.1 ps, 3.4%; branch 3 at q = (1/9, −1/7, 1/7), ×2, 44 cm⁻¹, 4.8 km/s, 1.9 ps, 2.6%; branch 2 at q = (0, 1/7, 0), ×2, 22 cm⁻¹, 2.8 km/s, 4.1 ps, 2.2%; branch 3 at q = (0, 1/7, −1/7), ×2, 28 cm⁻¹, 3.4 km/s, 2.8 ps, 2.2%; branch 1 at q = (0, 0, 1/7), ×2, 13 cm⁻¹, 1.9 km/s, 9.6 ps, 2.2%. The modes nearest Γ also stand for the longer waves that the mesh misses, so their shares, and those of the lowest frequencies, depend on the mesh. The four-phonon rates are sampled at random, so the lifetime and share of a mode that is scattered mostly that way can be far off.", "It would be 25% higher without four-phonon scattering, the same with one isotope of each element, and the same by relaxation times. Tunnelling between modes gives 84% of it, or 1.1 W/(m K), which is left out of the shares of the heat above. Our own correction for the longest sound waves, which phono3py's mesh samples poorly, gives 3% of the conductivity. In grains of 100 nm, whose walls scatter every phonon, it is 1.32 W/(m K), or 99% as much. That includes 1.1 W/(m K) of tunnelling, which was calculated again with the walls' scattering added to the modes' widths. Of the heat in those grains, tunnelling aside, half is carried below 43 cm⁻¹ and nine tenths below 168, and the lowest three branches carry 69%. With tunnelling, the conductivity within such a grain is 1.77 W/(m K) along a, 1.07 along b and 0.83 along c. Tunnelling isn't calculated again for the mean values without four-phonon scattering and with one isotope of each element, but is held at 1.1 W/(m K).", "By the fitted force constants, the lowest optical mode at Γ is 53 cm⁻¹, with 55% of its kinetic energy on K, 33% on O (12% on O4 and 12% on O2) and 11% on Se; and the lowest mode of the waves that double the cell, at q = (0, 0, 1/2), is 32 cm⁻¹, moving the atoms mostly along b, with 35% of its kinetic energy on O, 34% on Se, 18% on K and 13% on Co. Under 40 cm⁻¹ the fit can be off by tens of cm⁻¹, and can hide a weak instability. A mode can be low because its atoms are heavy, so these shares needn't show which atom is held most loosely.", "At 600 K its phonons are strongly damped. Heat then also shifts their frequencies, which is left out, and can change the value by a third or more. The widths and the four-phonon share may be too high, and the conductivity too low, since the crystal has stiff bonds, with phonons up to 3585 cm⁻¹, and where such bonds swing, as in a molecular ion, this method can overstate four-phonon scattering. Hydrogen's zero-point motion is large, and its effect on the force constants is left out. In our test, r²SCAN gave LiH 1.5 times its measured conductivity, and NaH 3 times a pressed pellet's.", "A separate calculation of its harmonic spectrum, by frozen waves, found no imaginary mode at its own wavevectors."]}, "run_times": {"this_property": ["Drawing of randomly displaced supercells: 5 s on 4 vCPUs (AMD EPYC).", "r²SCAN+U single point, 74 runs (spin-polarised): from 24 s (114 atoms, 2 k-points) to 3.0 min (190 atoms, 6 k-points) on 16 vCPUs (AMD EPYC), summing to 97 min.", "PBEsol+U single point, 3 runs (38 atoms, spin-polarised): from 14 s (3×3×3 k-mesh) to 48 s (96 k-points) on 16 vCPUs (AMD EPYC), summing to 76 s.", "PBEsol+U search for the lowest filling of the orbitals (38 atoms, 8 k-points, spin-polarised, light settings): 1.9 min on 4 vCPUs (AMD EPYC).", "PBEsol+U relaxation (38 atoms, 3×3×3 k-mesh, spin-polarised, 8 steps): 35 s on 16 vCPUs (AMD EPYC).", "PBEsol+U single point with band energies, 2 runs (38 atoms, 96 k-points, spin-polarised): 57 s (bands at 37 k-points) and 82 s (bands at 106 k-points) on 16 vCPUs (AMD EPYC).", "PBEsol+U DFPT permittivity and Born charges with their ground state (38 atoms, 3×3×3 k-mesh, further k-points of its own for the field's response, spin-polarised): 5.5 min on 16 vCPUs (AMD EPYC).", "phono3py and FourPhonon, phonon Boltzmann transport with three-phonon scattering and randomly sampled four-phonon processes, after a fit of force constants to given forces (19 atoms, 441 three-phonon q-points): 12 min on 16 vCPUs (AMD EPYC).", "Together these used 32 vCPU-hours."]}}